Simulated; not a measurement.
{"formula": "Ti4Ir7Si6", "space_group": "Im-3m", "property": "electric field gradients and quadrupole couplings", "method": {"name": "r²SCAN", "program": "dft", "known_error": "These runs use's own PAW data, which differ from the ground state's."}, "notes": ["The gradients are for atoms at rest. Vzz is the tensor's principal value of largest size. A coupling is the size of eQVzz/h, for the isotope's tabulated quadrupole moment Q (Stone, IAEA, INDC(NDS)-0833, 2021). A site's number counts its element's sites in the structure's order.", "Spin–orbit coupling is left out, which can move the gradients at and beside Ir. In our tests it moved some heavy elements' by next to nothing, and Bi's in Bi₂Se₃ by over half."], "caution": "Some of these results are doubtful; see the notes after them.", "structure": {"cell": {"a": 7.882}, "sites": [["Ti", "8c", 0.25, 0.25, 0.25], ["Ir", "2a", 0, 0, 0], ["Ir", "12d", 0.25, 0, 0.5], ["Si", "12e", 0.3155, 0, 0]], "relaxed_in": "r²SCAN", "starting_structure": "a calculated one from the Alexandria database"}, "values": {"sites": {"Ti": {"Vzz_1e21_V_per_m2": 10.6, "asymmetry": 0.0, "isotope": "49Ti", "quadrupole_coupling_size_MHz": 63.1, "highest_NQR_line_MHz": 13.5}, "Ir1": {"Vzz_1e21_V_per_m2": 0.0}, "Ir2": {"Vzz_1e21_V_per_m2": -0.73, "asymmetry": 0.0, "Vzz_axis": "along ⟨100⟩", "isotope": "191Ir", "quadrupole_coupling_size_MHz": 14.5, "highest_NQR_line_MHz": 7.24}, "Si": {"Vzz_1e21_V_per_m2": 0.07, "asymmetry": 0.0}}}, "ground_state": {"method": "r²SCAN", "program": "dft", "energy_above_hull_meV_per_atom": 39, "magnetic_order": "none"}, "notes_on_the_results": {"notes": ["By Löwdin's projections in the DFT code, Ir2's d orbitals hold 8.06 electrons, and dxy + dx²−y² − (dxz + dyz)/2 − dz² is +0.02, with z along the axis of Vzz. These counts move charge from anions to cations, so they compare only between sites with like neighbours, and to about 0.03 electron. A positive imbalance makes Vzz more positive, but uneven p orbitals, which aren't counted, often outweigh it.", "The gradient at Ir2 is less sure than the known error says.", "At Ti and Si, a coarser mesh of k-points may change the gradient by up to a quarter, or by 0.04 × 10²¹ V/m² where it is small."]}, "run_times": {"this_property": ["r²SCAN single point with electric field gradients (17 atoms, 10×10×10 k-mesh): 20 s on 4 vCPUs (Intel Xeon).", "r²SCAN single point with electric field gradients on a coarser k-mesh as a check (17 atoms, 8×8×8 k-mesh): 47 s on 4 vCPUs (Intel Xeon).", "r²SCAN single point (17 atoms, 8×8×8 k-mesh): 32 s on 4 vCPUs (Intel Xeon).", "Together these used 6.6 vCPU-minutes."]}}